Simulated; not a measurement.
{"formula": "Li2HgI4", "space_group": "I-42m", "property": "effective masses", "method": {"name": "r²SCAN+rVV10 without spin–orbit coupling or phonons, as the bare bands' conductivity masses, averaged over each edge's carriers at 300 K", "program": "The DFT code and BoltzTraP2 26.3.1", "known_error": "In our tests against HSE06 with spin–orbit coupling, r²SCAN's mean masses were 8% off for the electrons of 12 semiconductors and 13% off for the holes of nine, which were mostly too light."}, "notes": ["A carrier's mass is the harmonic mean over directions.", "The distance to the next band is the least at one k-point, among the states within 0.1 eV of the edge.", "Spin–orbit coupling on its heavy atoms can change the masses markedly.", "The remaining notes are on the crystal's structure and ground state.", "The gap of a halide in r²SCAN+rVV10 is typically 25 to 35% too narrow, by our tests.", "With spin–orbit coupling a gap in r²SCAN+rVV10 is usually too narrow, so it needn't be nearer the real one than the gap without."], "values": {"electron_mass_mₑ": 0.52, "electron_masses_by_direction_mₑ": {"in the ab plane": 0.41, "along c": 1.2}, "electron_density_of_states_mass_mₑ": 0.53, "effective_density_of_conduction_states_at_300_K_per_cm3": 9.7e+18, "conduction_bottom_at": "Γ", "distance_to_the_next_conduction_band_eV": 2.2, "hole_mass_mₑ": 1.3, "hole_masses_by_direction_mₑ": {"in the ab plane": 1.2, "along c": 1.3}, "hole_density_of_states_mass_mₑ": 2.1, "effective_density_of_valence_states_at_300_K_per_cm3": 7.4e+19, "valence_top_at": "Γ", "distance_to_the_next_valence_band_eV": 0.0}, "structure": {"cell": {"a": 6.33, "c": 12.419}, "sites": [["Li", "4d", 0, 0.5, 0.25], ["Hg", "2a", 0, 0, 0], ["I", "8i", 0.2346, 0.2346, 0.3766]], "relaxed_in": "r²SCAN+rVV10", "starting_structure": "a calculated one, made by putting other elements into a structure from the Materials Project or the Crystallography Open Database and relaxing it with the learned potential PET-OMat"}, "ground_state": {"method": "r²SCAN+rVV10", "program": "dft", "energy_above_hull_meV_per_atom": 9, "magnetic_order": "none"}, "run_times": {"this_property": ["r²SCAN+rVV10 single point with band energies (7 atoms, 36 k-points, bands at 27 k-points): 17 s on 4 vCPUs (Intel Xeon).", "r²SCAN+rVV10 single point with band energies, 5 runs (7 atoms, 36 k-points): from 5 s (bands at 99 k-points) to 15 s (bands at 320 k-points) on 16 vCPUs, summing to 47 s.", "BoltzTraP2, band interpolation and Boltzmann transport (7 atoms, 4 bands, 498 irreducible k-points): 10 s on 4 vCPUs (Intel Xeon).", "Together these used 14 vCPU-minutes."]}}